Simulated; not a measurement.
{"formula": "Na3Li3Al2F12", "space_group": "Ia-3d", "property": "elastic stiffness", "method": {"name": "r²SCAN, from the stresses under strains of about 1% with the atoms relaxed, at 0 K", "program": "dft", "known_error": "In our tests of r²SCAN on semiconductors and insulators without moments, the bulk modulus was typically 6% from the measured one (167 crystals), and the shear modulus 4%, mostly too high (57)."}, "notes": ["The constants are the independent ones, in Voigt's notation.", "The first three moduli are a polycrystal's, as Hill's means of Reuss's and Voigt's bounds, and they give the sound speeds and the Debye temperature. The hydrostatic bulk modulus is a single crystal's, in the limit of zero pressure. The minimum conductivity is Cahill's estimate of what vibrations alone would carry in the same solid fully disordered, at high temperature, and isn't the crystal's.", "An elastically stable crystal can still have unstable vibrations.", "The remaining notes are on the crystal's structure and ground state.", "The gap of a halide in r²SCAN is typically 25 to 35% too narrow, by our tests."], "values": {"bulk_modulus_GPa": 52.9, "shear_modulus_GPa": 30.4, "young_modulus_GPa": 76.4, "poisson_ratio": 0.26, "elastically_stable": true, "elastic_constants_GPa": {"C11": 94.7, "C12": 32.0, "C44": 29.7}, "density_g_per_cm3": 2.83, "hydrostatic_bulk_modulus_GPa": 52.9, "bulk_modulus_bounds_GPa": [52.9, 52.9], "shear_modulus_bounds_GPa": [30.3, 30.4], "universal_anisotropy_index": 0.0, "bulk_over_shear_modulus": 1.74, "young_moduli_along_x_y_z_GPa": [78.5, 78.5, 78.5], "linear_compressibilities_along_x_y_z_per_TPa": [6.3, 6.3, 6.3], "longitudinal_sound_speed_km_per_s": 5.75, "transverse_sound_speed_km_per_s": 3.28, "mean_sound_speed_km_per_s": 3.64, "debye_temperature_K": 489, "minimum_lattice_thermal_conductivity_W_per_m_K": 1.4}, "measured": ["Measured: density 2.772 g/cm³ (cryolithionite, garnet type, calculated from X-ray cell).", "Measured: density 2.77 g/cm³ (cryolithionite, garnet type, suspension).", "Measured: density 2.774 g/cm³."], "structure": {"cell": {"a": 12.044}, "sites": [["Na", "24c", 0.125, 0, 0.25], ["Li", "24d", 0.375, 0, 0.25], ["Al", "16a", 0, 0, 0], ["F", "96h", 0.0297, 0.0451, 0.6404]], "relaxed_in": "r²SCAN", "starting_structure": "a measured one from the Crystallography Open Database"}, "ground_state": {"method": "r²SCAN", "program": "dft", "energy_above_hull_meV_per_atom": 0, "magnetic_order": "none"}, "run_times": {"this_property": ["r²SCAN relaxation in a fixed cell for the elastic constants, 3 runs (80 atoms, 3×3×3 k-mesh): from 12 s (1 step) to 46 s (4 steps) on 16 vCPUs (AMD EPYC), summing to 99 s."]}}